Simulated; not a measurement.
{"formula": "PbLuCuS3", "space_group": "Cmcm", "property": "band gap", "method": {"name": "HSE06, without phonons or spin–orbit coupling, but for the values that name the coupling", "program": "dft", "known_error": "In our tests on 56 compounds of Tl, Pb or Bi, HSE06 without spin–orbit coupling missed the measured gap by 0.5 eV on average, and was usually too wide."}, "notes": ["HSE06's band edges were sought on its k-mesh, at points where the ground state's bands lie at or near their edges, and where its own levels pointed to a narrower gap. So a place that symmetry doesn't fix is usually taken from those bands, and is only rough.", "The change that spin–orbit coupling makes to the gap is from HSE06 made self-consistent with it.", "In our tests on 16 gaps under 4 eV, HSE06 with the coupling was 0.2 eV narrower than measured on average, and it can be 1 eV narrower in an ionic crystal.", "Coordinates of k are in the reciprocal axes of the conventional cell."], "values": {"band_gap_eV": 2.34, "gap_type": "indirect", "valence_top_at": "Γ", "conduction_bottom_at": "near k = (0.37, 1, 0)", "least_direct_gap_eV": 2.62, "least_direct_gap_at": "zone-boundary point k = (0, 1, 0)", "band_gap_with_spin_orbit_eV": 1.96, "least_direct_gap_with_spin_orbit_eV": 2.36}, "structure": {"cell": {"a": 3.87, "b": 12.977, "c": 10.029}, "sites": [["Pb", "4c", 0, 0.2484, 0.25], ["Lu", "4a", 0, 0, 0], ["Cu", "4c", 0, 0.5312, 0.25], ["S", "4c", 0, 0.9256, 0.25], ["S", "8f", 0, 0.3647, 0.5638]], "relaxed_in": "r²SCAN", "starting_structure": "a calculated one from the Materials Project"}, "ground_state": {"method": "r²SCAN", "program": "dft", "energy_above_hull_meV_per_atom": 0, "band_gap_eV": 1.69, "band_gap_with_spin_orbit_eV": 1.33, "magnetic_order": "none"}, "notes_on_the_results": {"notes": ["The remaining notes are on the crystal's structure and ground state.", "The crystal's relaxation began in space group Cmc2_1 with 12 atoms in the primitive cell, and ended within 0.03 Å of the higher symmetry of space group Cmcm."]}, "run_times": {"this_property": ["HSE06 single point with band energies, 2 runs (12 atoms, bands at 2 k-points): 26 s (48 k-points) and 26 s (20 k-points) on 16 vCPUs (Intel Xeon).", "HSE06+SOC single point with band energies (12 atoms, 20 k-points, bands at 2 k-points): 4.8 min on 16 vCPUs (Intel Xeon).", "Together these used 90 vCPU-minutes."]}}